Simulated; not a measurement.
{"formula": "Yb2O2S", "space_group": "P-3m1", "property": "magnetic ordering temperature, exchange couplings and magnons", "method": {"name": "r²SCAN fit to collinear orders' energies, with a classical Monte Carlo", "program": "The DFT code and UppASD 6.0.2", "known_error": "Our tests had too few crystals with such spins to give its error."}, "notes": ["These values belong to the calculated collinear order, which may well not be the real one, and another order would have others.", "The couplings are from the energies of collinear orders, with the relaxed crystal held. 22 runs were made, in cells of up to 20 atoms. The k-meshes have 112 to 576 points.", "The Curie–Weiss temperature is much rougher than an ordering temperature, and can have the wrong sign where couplings compete.", "With the same couplings, quantum spins S would have mean-field and Curie–Weiss temperatures (S + 1)/S times as large as these classical ones.", "The remaining notes are on the crystal's structure and ground state.", "r²SCAN binds trivalent Yb too weakly, by about 0.6 eV for each Yb atom beyond its usual error, and divalent YbCl₂ by 0.4, in our tests against measurement. It also puts Yb's filled 4f levels too high, which narrows the gap of a compound of divalent Yb or closes it.", "The ground state's two gaps alone don't show whether spin–orbit coupling has inverted the bands.", "Beside the open 4f shell of trivalent Ce, Eu or Yb, the gap in r²SCAN usually opens at the 4f levels, and was 4 to 8 times too narrow in our tests on five oxides.", "r²SCAN can choose the wrong magnetic order, or give one to a crystal that really has none."], "caution": "Some of these results are doubtful; see the notes after them.", "structure": {"cell": {"a": 3.726, "c": 6.475}, "sites": [["Yb", "2d", "1/3", "2/3", 0.2822], ["O", "2d", "1/3", "2/3", 0.6296], ["S", "1a", 0, 0, 0]], "relaxed_in": "r²SCAN", "starting_structure": "a calculated one from the Materials Project"}, "values": {"neel_temperature_K": null}, "ground_state": {"method": "r²SCAN", "program": "dft", "energy_above_hull_meV_per_atom": 0, "magnetic_order": "antiferromagnetic", "kind_of_order_is_decided_in_this_method": false}, "notes_on_the_results": {"notes": ["Because of the f moments of Yb, none of the figures below is given as a value.", "They are fitted to E = −Σ J e·e over pairs of unit vectors, so a positive J favours parallel spins. There are 11 couplings, out to 7.5 Å, which take in those of longer bonds. Of the couplings, 2 are too small to tell from none, and taken as none. The fit misses the energies by 0.05 meV per spin, where those energies span 4.7 meV per spin. So large a misfit could hide weak couplings that matter, so the results are rough. The spins are Yb 1.0 μB, by the orders' net moments. In this method it is a metal, whose couplings can reach much further than these cells show, so the fit is rougher than an insulator's. Spin–orbit coupling is left out, and the functional describes the f moments of Yb badly, so what follows may be far from the truth.", "The chief couplings in meV, each with the first atom's number of such neighbours and how their spins lie: Yb–Yb +0.48 (3 at 3.55 Å, parallel), +0.67 (6 at 3.73 Å, parallel), −0.37 (3 at 4.24 Å, opposed), +0.10 (3 at 5.14 Å, parallel), +0.03 (3 at 5.64 Å, opposed), +0.05 (6 at 6.45 Å, parallel), +0.07 (2 at 6.47 Å, opposed), −0.13 (6 at 6.76 Å, opposed), +0.04 (12 at 7.47 Å, opposed).", "All of one atom's couplings add up to: Yb +7.19 meV. In such a sum each counts as positive where it favours this order. In the model, parallel spins lie 1.1 meV per spin above this order, with the structure held.", "In the model this order is stable against every small turn, so no spiral, canting or other order lies lower.", "In a classical Monte Carlo (UppASD) it orders at 22 K, against 28 K in mean field. Moments this small change their size as they turn, which the model leaves out, so the temperatures may be wrong by a factor of two or more. The Curie–Weiss temperature is +19 K.", "Magnons, by UppASD's linear spin-wave theory without anisotropy: their band is 18 meV wide, and long waves travel at 2.3 km/s in the fastest direction and 1.0 in the slowest. The higher magnons would be broadened by the electrons' spin flips.", "The remaining notes are on the crystal's structure and ground state.", "The magnetic order is undecided, since the lowest states are too close to rank with confidence."]}, "run_times": {"this_property": ["r²SCAN single point, 5 runs (spin-polarised): from 26 s (5 atoms, 576 k-points) to 82 s (10 atoms, 300 k-points) on 4 vCPUs, summing to 4.9 min.", "r²SCAN single point, 17 runs (spin-polarised): from 13 s (10 atoms, 240 k-points) to 77 s (20 atoms, 112 k-points) on 16 vCPUs (AMD EPYC), summing to 14 min.", "UppASD, classical Heisenberg Monte Carlo temperature scan with the model's ground state and spin waves (4 spins and 88 couplings per cell, supercells of some thousands of spins): 69 s on 16 vCPUs (AMD EPYC).", "Together these used 4.5 vCPU-hours."]}}